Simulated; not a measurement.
{"formula": "Mg2CoPt9", "space_group": "P4/mmm", "property": "Bader charges", "method": {"name": "r²SCAN, with Bader's analysis of the density", "program": "our DFT code", "known_error": "In our tests on over 100 crystals, our DFT code's and VASP's mean charges of an element differed by 0.01 e in the median, and by about 0.3 e at most, in perchlorates, where our DFT code's match a calculation with all the electrons."}, "notes": ["Sites are numbered by element in the order of the structure's list, and are given only where an element's atoms differ by 0.05 e or more.", "A Bader charge is not an oxidation state: in a salt it's usually smaller, and in an alloy it also counts how the atoms share the space.", "Our own script averages the atoms' charges, and gives any maximum of the density on a bond between two like atoms of a non-metal or metalloid to those atoms.", "Electrons between the atoms, as in an electride, count as an atom's unless the density has a maximum there.", "The values leave out spin–orbit coupling.", "The remaining notes are on the crystal's structure and ground state.", "r²SCAN can give a metal moments that are too large, or that the real one lacks, and can choose the wrong order."], "structure": {"cell": {"a": 3.901, "c": 11.759}, "sites": [["Mg", "2g", 0, 0, 0.3324], ["Co", "1a", 0, 0, 0], ["Pt", "1c", 0.5, 0.5, 0], ["Pt", "2e", 0, 0.5, 0.5], ["Pt", "2h", 0.5, 0.5, 0.3316], ["Pt", "4i", 0, 0.5, 0.162]], "relaxed_in": "r²SCAN", "starting_structure": "a calculated one from the Alexandria database"}, "values": {"mean_charges_e": {"Mg": 1.66, "Co": 0.79, "Pt": -0.46}, "charges_of_unlike_sites_e": {"Pt1": -0.24, "Pt2": -0.54, "Pt3": -0.57, "Pt4": -0.41}, "mean_basin_volumes_Å3": {"Mg": 4.9, "Co": 9.7, "Pt": 17.7}}, "ground_state": {"method": "r²SCAN", "program": "our DFT code", "energy_above_hull_meV_per_atom": 0, "magnetic_order": "antiferromagnetic"}, "run_times": {"this_property": ["Our DFT code, r²SCAN single point with Bader charges (24 atoms, 243 k-points, spin-polarised): 78 s on 16 vCPUs (AMD EPYC)."]}}